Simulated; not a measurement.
{"formula": "La2MnAgAs2O2", "space_group": "P-4m2", "property": "phonon spectrum", "method": {"name": "harmonic phonons by finite displacements in r²SCAN", "program": "The DFT code for the forces and phonopy 4.13 for the dynamical matrices, with our own scripts for the force constants, their interpolation and the sums", "known_error": "In our tests on crystals that r²SCAN makes magnetic metals, the highest optical frequency at Γ, without any longitudinal shift, was typically 4% from the measured one and at worst 19% (12 crystals), but it gave a stable ferromagnet (hcp Co) a large imaginary mode in two programs. Those tests had phonopy's usual interpolation, and not this one, which hasn't been tested against measurement. It's least sure for the softest sound waves, which it can make too stiff or too soft, and so for the displacements, above all in layers, chains or molecules."}, "notes": ["The force constants are from frozen waves at 6 distinct wavevectors, on a superlattice that is at least 8 Å across. One further wave was calculated apart, and the interpolation doesn't use it.", "The electrons are smeared by 0.15 eV, which weakens any anomaly that comes from the Fermi surface.", "On a superlattice under 10 Å across the displacements may be off by 5% or more, since it has few of the long waves on which they rest.", "The sums over the modes are given whether or not the crystal survives to each temperature, and leave out anharmonicity, thermal expansion, the electrons' part and the spins' part.", "The k-points can move a metal's low modes far: in our tests a denser mesh raised one by half in one metal, and made a large imaginary one real in another.", "An instability that the Fermi surface causes between the calculated wavevectors could be missed, as could a weak one to a uniform strain.", "The Debye temperature is that of a Debye spectrum with the same mean frequency, and can lie far from the usual one, which rests on the sound waves.", "The remaining notes are on the crystal's structure and ground state.", "r²SCAN can give a metal moments that are too large, or that the real one lacks, and can choose the wrong order."], "structure": {"cell": {"a": 4.142, "c": 9.135}, "sites": [["La", "2g", 0, 0.5, 0.3696], ["Mn", "1a", 0, 0, 0], ["Ag", "1b", 0.5, 0.5, 0], ["As", "2g", 0, 0.5, 0.8268], ["O", "1c", 0.5, 0.5, 0.5], ["O", "1d", 0, 0, 0.5]], "relaxed_in": "r²SCAN", "starting_structure": "a calculated one from the Open Quantum Materials Database"}, "values": {"has_imaginary_modes": false, "highest_frequency_cm-1": 503, "optical_frequencies_at_gamma_cm-1": [56, 56, 73, 95, 95, 117, 119, 119, 163, 174, 174, 190, 190, 191, 208, 294, 294, 299, 409, 410, 410], "frequencies_at_zone_boundary_cm-1": {"M": [34, 86, 86, 89, 109, 112, 117, 119, 119, 136, 136, 162, 169, 181, 198, 199, 208, 208, 276, 278, 278, 282, 503, 503], "Z": [35, 35, 42, 42, 56, 61, 96, 96, 115, 120, 120, 140, 174, 174, 185, 190, 190, 217, 294, 294, 298, 397, 410, 410], "A": [36, 86, 86, 93, 106, 109, 119, 120, 120, 135, 135, 162, 167, 182, 198, 199, 208, 208, 277, 278, 278, 284, 503, 503], "X": [50, 66, 73, 83, 85, 88, 100, 101, 105, 130, 150, 173, 174, 176, 178, 186, 196, 208, 308, 313, 355, 355, 443, 444], "R": [50, 69, 73, 84, 85, 88, 100, 101, 103, 134, 151, 171, 176, 176, 179, 186, 195, 208, 311, 315, 355, 355, 441, 442]}, "dispersion_cm-1": {"(ζ, 0, 0)": {"ζ = 0": [0, 0, 0, 56, 56, 73, 95, 95, 117, 119, 119, 163, 174, 174, 190, 190, 191, 208, 294, 294, 299, 409, 410, 410], "ζ = 1/8*": [21, 29, 44, 61, 63, 73, 95, 97, 117, 118, 131, 160, 174, 175, 186, 190, 193, 207, 286, 300, 325, 394, 406, 422], "ζ = 1/4*": [39, 53, 55, 73, 75, 89, 94, 99, 115, 120, 152, 154, 173, 175, 181, 188, 195, 206, 285, 313, 369, 371, 395, 437], "ζ = 3/8*": [50, 59, 67, 76, 86, 92, 95, 104, 109, 127, 150, 169, 172, 176, 178, 187, 196, 207, 292, 333, 339, 377, 416, 449], "ζ = 1/2": [50, 66, 73, 83, 85, 88, 100, 101, 105, 130, 150, 173, 174, 176, 178, 186, 196, 208, 308, 313, 355, 355, 443, 444]}, "(ζ, ζ, 0)": {"ζ = 0": [0, 0, 0, 56, 56, 73, 95, 95, 117, 119, 119, 163, 174, 174, 190, 190, 191, 208, 294, 294, 299, 409, 410, 410], "ζ = 1/8": [32, 35, 58, 58, 71, 72, 93, 98, 118, 125, 132, 151, 173, 174, 180, 187, 194, 207, 289, 300, 360, 374, 396, 441], "ζ = 1/4*": [41, 54, 72, 76, 82, 100, 101, 117, 120, 133, 150, 163, 171, 175, 176, 185, 200, 206, 259, 329, 345, 358, 417, 466], "ζ = 3/8*": [36, 78, 84, 85, 95, 103, 113, 122, 128, 132, 142, 168, 170, 181, 188, 189, 206, 208, 259, 301, 306, 311, 480, 493], "ζ = 1/2": [34, 86, 86, 89, 109, 112, 117, 119, 119, 136, 136, 162, 169, 181, 198, 199, 208, 208, 276, 278, 278, 282, 503, 503]}, "(0, 0, ζ)": {"ζ = 0": [0, 0, 0, 56, 56, 73, 95, 95, 117, 119, 119, 163, 174, 174, 190, 190, 191, 208, 294, 294, 299, 409, 410, 410], "ζ = 1/8*": [10, 10, 16, 55, 55, 73, 95, 95, 117, 119, 119, 161, 174, 174, 189, 190, 190, 210, 294, 294, 299, 407, 410, 410], "ζ = 1/4*": [20, 20, 32, 52, 52, 70, 96, 96, 116, 119, 119, 154, 174, 174, 186, 190, 190, 214, 294, 294, 299, 403, 410, 410], "ζ = 3/8*": [29, 29, 46, 46, 46, 66, 96, 96, 115, 120, 120, 145, 174, 174, 185, 190, 190, 216, 294, 294, 298, 399, 410, 410], "ζ = 1/2": [35, 35, 42, 42, 56, 61, 96, 96, 115, 120, 120, 140, 174, 174, 185, 190, 190, 217, 294, 294, 298, 397, 410, 410]}}, "density_of_states": {"bin_width_cm-1": 40, "percent_of_modes": [2, 14, 19, 12, 22, 5, 3, 5, 6, 3, 2, 4, 1]}, "mean_frequency_cm-1": 187, "mean_frequency_by_element_cm-1": {"La": 127, "Mn": 160, "Ag": 100, "As": 137, "O": 354}, "debye_temperature_of_the_mean_frequency_K": 359, "widest_gap_cm-1": 40, "branch_groups": [{"branches": 18, "range_cm-1": [0, 217], "kinetic_energy_percent": {"As": 33, "La": 33, "Ag": 17, "Mn": 17}}, {"branches": 6, "range_cm-1": [257, 503], "kinetic_energy_percent": {"O": 97}}], "zero_point_energy_meV_per_atom": 34.8, "vibrational_free_energy_meV_per_atom": {"50 K": 34, "100 K": 30, "200 K": 10, "298 K": -19, "600 K": -153, "1000 K": -388}, "vibrational_entropy_J_per_K_mol_atoms": {"50 K": 4.2, "100 K": 12.0, "200 K": 24.7, "298 K": 33.4, "600 K": 50.1, "1000 K": 62.6}, "isochoric_heat_capacity_J_per_K_mol_atoms": {"50 K": 7.7, "100 K": 15.0, "200 K": 20.9, "298 K": 22.9, "600 K": 24.4, "1000 K": 24.7}, "isochoric_specific_heat_at_298_K_J_per_g_K": 0.294, "mean_on_site_force_constant_N_per_m": {"La": 157, "Mn": 89, "Ag": 81, "As": 95, "O": 125}, "rms_displacement_along_one_axis_at_298_K_Å": {"La": 0.08, "Mn": 0.095, "Ag": 0.123, "As": 0.102, "O": 0.088}, "rms_displacement_along_one_axis_at_0_K_Å": {"La": 0.034, "Mn": 0.047, "Ag": 0.046, "As": 0.045, "O": 0.058}, "rms_displacement_by_axis_at_298_K_Å": {"La": {"c": 0.088, "perpendicular to c": 0.076}, "Mn": {"c": 0.106, "perpendicular to c": 0.088}, "Ag": {"c": 0.157, "perpendicular to c": 0.102}, "As": {"c": 0.101, "perpendicular to c": 0.102}, "O": {"c": 0.102, "perpendicular to c": 0.08}}}, "ground_state": {"method": "r²SCAN", "program": "dft", "energy_above_hull_meV_per_atom": 36, "magnetic_order": "ferromagnetic"}, "notes_on_the_results": {"notes": ["For the interpolation, each force constant is shared among its pair's periodic images, with weights that fall as the seventh power of their distance, and the shares are then adjusted to meet Born and Huang's conditions of rotational invariance and zero stress. That leaves the modes at the superlattice's own wavevectors as they were calculated.", "Calculated apart, the lowest mode is 32 cm⁻¹ at q = (1/8, 1/8, 0), where the interpolation gives 28. Wavevectors q are in the reciprocal axes of the conventional cell.", "The zone's boundary is listed only where a wave doubles the cell. The softest mode there has 74% of its kinetic energy on Ag and 25% on As. Ag moves furthest.", "The forces are those of its calculated ferromagnetic order at 0 K.", "The dispersion's lines are in the reciprocal axes of the conventional cell, and run from Γ up to the wave that doubles the primitive cell. A point with * is interpolated, which is least sure for the lowest branches, and can make a real mode imaginary, or an imaginary one real. On a superlattice under 10 Å across, a low mode with * can be off by half or more, as one was in our test of HfVGe."]}, "run_times": {"this_property": ["r²SCAN single point (8 atoms, 576 k-points, spin-polarised): 74 s on 4 vCPUs (AMD EPYC).", "r²SCAN single point, 47 runs (spin-polarised): from 35 s (8 atoms, 576 k-points) to 13 min (64 atoms, 84 k-points) on 16 vCPUs (AMD EPYC), summing to 2.5 h.", "phonopy, phonon spectrum and thermal properties from given force constants (8 atoms): 1 s on 4 vCPUs (Intel Xeon).", "phonopy, phonon spectrum and thermal properties from given force constants (8 atoms): 1 s on 1 vCPU (Intel Xeon).", "phonopy, phonon density of states from given force constants (8 atoms): 1 s on 1 vCPU (Intel Xeon).", "phonopy, phonon dispersion from given force constants (8 atoms): 1 s on 1 vCPU (Intel Xeon).", "Together these used 41 vCPU-hours."]}}